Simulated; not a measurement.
{"formula": "Pb5Zr4TiO15", "space_group": "Cm", "property": "point defect", "of": {"defect": "Zr on Ti's site"}, "method": {"name": "HSE06 supercell at one k-point, with the atoms held where r²SCAN left them after a search in PBEsol, and corrected for its size", "program": "VASP 6.6.1, with our DFT code for the band gap and the permittivities, and pydefect 0.10.1 for the correction", "known_error": "This sort of defect wasn't checked systematically, but donors' levels deeper than 0.1 eV were 0.3 eV from measured ones on average, and anion vacancies' 0.5 eV."}, "notes": ["Charges from +4 to −2 were calculated, in a supercell of 125 atoms whose images lie 9.3 Å apart. There, at one mean-value k-point, away from Γ, VASP relaxed 24 defect structures with PBEsol, and then, with r²SCAN, the best at each charge that the defect held. A relaxation stops, often at its first step in the second functional, once it is predicted to gain under 4 meV more in the first or 8 meV in the second, and that gain is counted. One that runs out of steps may have up to 50 meV left. The size correction (after Kumagai and Oba) uses a static permittivity of 22 to 62 by axis.", "An electron that might trap itself beside it wasn't sought. This Zr has no valence electron left to give once the defect's charge is 0, so at +2 the further holes are on the host's atoms. Only the nearest neighbours are listed, so longer bonds may be left out.", "The remaining notes are on the crystal's structure and ground state.", "In a wide-gap oxide of Ti, V, Nb, Ta, Mo or W, the gap in r²SCAN is typically 0 to 15% below the measured edge of absorption, by our tests.", "With spin–orbit coupling a gap in r²SCAN is usually too narrow, so it needn't be nearer the real one than the gap without."], "caution": "Some of these results are doubtful; see the notes after them.", "values": {"host_band_gap_eV": 3.99, "stable_charges": null, "transition_levels": [{"charges": "+2/0", "above_valence_band_eV": null, "below_conduction_band_eV": null}, {"charges": "0/-1", "above_valence_band_eV": 3.74, "below_conduction_band_eV": 0.26}]}, "structure": {"cell": {"a": 5.959, "b": 5.865, "c": 20.567, "beta": 90.74}, "sites": [["Pb", "2a", 0, 0, 0], ["Pb", "2a", 0.0004, 0, 0.204], ["Pb", "2a", -0.0019, 0, 0.7963], ["Pb", "2a", -0.0017, 0, 0.408], ["Pb", "2a", 0.9945, 0, 0.5936], ["Zr", "2a", 0.4425, 0, 0.704], ["Zr", "2a", 0.4457, 0, 0.315], ["Zr", "2a", 0.4443, 0, 0.9077], ["Zr", "2a", 0.4455, 0, 0.1115], ["Ti", "2a", 0.468, 0, 0.5099], ["O", "2a", 0.3956, 0, 0.6049], ["O", "2a", 0.4003, 0, 0.0126], ["O", "2a", 0.4, 0, 0.421], ["O", "2a", 0.3993, 0, 0.8088], ["O", "2a", 0.402, 0, 0.2165], ["O", "4b", 0.1554, 0.2525, 0.5147], ["O", "4b", 0.1613, 0.2368, 0.7122], ["O", "4b", 0.1637, 0.2364, 0.1196], ["O", "4b", 0.1655, 0.2375, 0.3231], ["O", "4b", 0.1624, 0.2363, 0.9157]], "relaxed_in": "r²SCAN", "starting_structure": "a calculated one from the Materials Project"}, "ground_state": {"method": "r²SCAN", "program": "our DFT code", "energy_above_hull_meV_per_atom": 34, "magnetic_order": "none"}, "notes_on_the_results": {"notes": ["VASP then ran HSE06 on five of the defect's structures and on the perfect cell, with the atoms held. Those are the states that were stable in r²SCAN or might become so, with any other spin that lay lowest in PBEsol but that neither of the two could hold, and the hybrid hasn't tested any other charge. The valence-band top is the perfect cell's highest level, moved by r²SCAN's step from its k-point to the true top, and the gap of 4.0 eV is HSE06's by our DFT code. These values leave out spin–orbit coupling, which narrows the ground state's gap by 0.20 eV.", "The study in r²SCAN has these doubts. At a charge of −2, but for the move of the conduction-band bottom to HSE06's, electrons are bound hardly more deeply than in the perfect crystal, if at all, and may lie on the host. So that charge isn't counted. A hole traps itself beside it by 0.12 eV, and in the perfect crystal by perhaps 0.29 eV, so the defect hardly binds it, and the energy and levels at a charge of +1 aren't counted. Whether a charge more positive than 0 is stable isn't known, since that turns on an energy that this method can't give. Whether a charge more negative than 0 is stable isn't known, since that turns on an energy that this method can't give. The hybrid ran only on its structures, so a level beside a charge of +1 and −2 isn't settled here either.", "As the Fermi level rises through the gap, the defect's charge seems to go from +2 to 0, then −1. (+2/0) isn't settled, and came out 0.23 eV above the valence-band top and 3.77 eV below the conduction-band bottom. It takes more than one electron at once (negative U), and there the charge +1 lies 0.30 eV higher. (0/−1) lies 3.74 eV above the valence-band top and 0.26 eV below the conduction-band bottom.", "Counting from the valence-band top, the study from r²SCAN's energies, in the same gap, has (+2/+1) at 0.07 eV; (+1/0) at 0.12 eV; (0/−2) at 3.75 eV. That study's energy at a charge of +1 isn't plain r²SCAN's, whose self-interaction tends to spread a carrier. The trapped hole's energy is taken from its orbital, as calculated in the same structure without that carrier. Not all of that study's levels are settled.", "At a charge of 0, it has 6 O at 2.01 to 2.33 Å, where Ti had 6 O at 1.83 to 2.38 Å. At a charge of −1, with one unpaired electron and 65% of the atoms' spin on one Ti, it has 6 O at 2.01 to 2.30 Å, where Ti had 6 O at 1.83 to 2.38 Å. At a charge of +2, it has 6 O at 1.99 to 2.22 Å, where Ti had 4 O at 1.83 to 2.01 Å, and lies 0.6 Å off the site, and one O atom has moved 1.6 Å off its site, and two O have formed a bond of 1.50 Å.", "At a charge of −1, HSE06 leaves a force of 1.6 eV/Å, net of any in the perfect cell, on an atom, so that state might gain up to some tenths of an eV by relaxing.", "Where Zr has a partly filled d or f shell, its levels are less sure, since its structures and spins come from semilocal functionals, and a hybrid too can misplace such a shell. That near the valence-band top, and at so high a charge, (+2/0) may not lie in the gap at all, given the error of the correction for the cell's size.", "In the study in r²SCAN, the last electron at a charge of −1 is bound hardly more deeply, if at all, than one that traps itself in the perfect crystal, which gains 0.76 eV with its self-interaction avoided. So it may belong or pass to the host, and that charge may not be stable. In such a compound of Pb and Ti, HSE06's gap may be too wide as well as too narrow, and the levels' depths err with it."]}, "run_times": {"this_property": ["Our DFT code, r²SCAN single point (25 atoms, 32 k-points): 38 s on 4 vCPUs (Intel Xeon Platinum 8259CL).", "Our DFT code, HSE06 single point with band energies (25 atoms, 25 k-points, bands at 4 k-points): 3.2 min on 16 vCPUs (AMD EPYC).", "Our DFT code, r²SCAN single point with band energies (25 atoms, 50 k-points, bands at 4 k-points): 32 s on 4 vCPUs (Intel Xeon 6975P-C).", "Our DFT code, r²SCAN DFPT Γ-point phonons, permittivity and Born charges with their ground state (25 atoms, 32 k-points, further k-points of its own for the field's response): 6.8 min on 4 vCPUs (Intel Xeon 6975P-C).", "pydefect, finite-size charge corrections, 35 runs: 2 to 12 s each on 4 vCPUs (AMD EPYC), summing to 2.2 min.", "Its runs, timed or not, include those on the perfect crystal, and the semilocal search for the defect's structures."]}}